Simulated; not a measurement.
{"material": "amorphous SiO₂/largely crystalline HfO₂ with an oxide layer of 75% Sr and 25% Al", "family": "dipole layers between amorphous silica and largely crystalline hafnia", "design": {"dopant": "Al", "codopant": "Sr", "share": 75}, "added_cations_1e14_per_cm2": {"Al": 1.81, "Sr": 5.44}, "method": "Learned potentials made this structure. NEP89 quenched the two films, and PET-MAD relaxed them, and then, with every mass set to 25 u, melted the middle of the stack at 5000 K, held it at 3200 K for 4.5 ps, cooled it to 1400 K in 9 ps and then to 100 K, and relaxed it. r²SCAN at 500 eV (PAW, Γ point, dipole correction) then relaxed it for up to 12 steps, towards 0.12 eV/Å. Atoms tagged 0 stayed where the potentials put them, and those tagged 2 moved as one body. The undoped stacks' and crystalline oxides' values were calculated beforehand in the DFT code, with the same PAW files. A threshold shift is the vacuum step of a blank, which is the same stack with a layer of HfO₂, less this stack's.", "check_against_measurements": "This method missed its check: for six elements, differences between mean shifts were 0.32 V off, where 0.25 was allowed and predicting no change gives 0.44. That supports a large change's direction, and not its size. The other quantities are unchecked. Measured with Al alone, in other stacks: +40 mV for each 10¹⁴/cm² (Suarez-Segovia et al., IEEE Electron Device Letters), and +0.12 V for 0.56 nm of its oxide (Zheng et al., IEEE Transactions on Electron Devices, 2022). Measured with Sr alone, in other stacks: the most negative of five caps of unknown dose (Kirsch et al., Applied Physics Letters, 2008), whose shifts were 0.25 to 0.6 V in size (Sivasubramani et al., VLSI Symposium 2007).", "limits": "There is no silicon channel, gate metal or fixed charge, and the layer was put at the interface by hand. The potentials have no explicit long-range electrostatics. PET-MAD's energies favour large dipoles more than r²SCAN's do, so it probably exaggerates differences between layers. The slab's free faces can set its gap. The melt's height is fixed by an assumed volume for each oxide, which the added thickness mostly repeats.", "note": "This is one small glass. Its step scatters from glass to glass by 0.6 to 1.2 V, depending on the layer, so only the mean of many is a prediction. A state's shares are as the DFT code divides it among the atoms, and another division would give other shares.", "zero_of_the_shifts": "The blank only adds HfO₂ to HfO₂, which should shift nothing, yet its vacuum step lies 0.26 ± 0.05 V from that of the stack with no layer, for an unknown cause. So the zero of these shifts is unsure by about that much, and those from the blank were mostly more negative than the measured ones.", "threshold_shift_of_all_cells_V": {"mean": -0.864, "standard_error": 0.083, "cells": 128, "mean_from_the_stack_with_no_layer": -0.599}, "r2SCAN": {"vacuum_step_hafnia_less_silica_eV": -0.262, "slab_gap_eV": 3.766, "highest_filled_state_shares": {"Si": 0.0, "O": 0.93, "Hf": 0.05, "Sr": 0.02, "Al": 0.0}, "lowest_empty_state_shares": {"Si": 0.19, "O": 0.65, "Hf": 0.01, "Sr": 0.14, "Al": 0.0}, "threshold_shift_V": -1.521, "largest_force_left_eV_per_angstrom": 0.071, "dopants": {"Al": {"effective_coordination_number": 5.27, "oxygen_bond_angstrom": 1.906, "share_of_its_oxygens_on_Si": 0.0, "share_of_its_oxygens_on_Hf": 1.0}, "Sr": {"effective_coordination_number": 4.67, "oxygen_bond_angstrom": 2.529, "share_of_its_oxygens_on_Si": 0.73, "share_of_its_oxygens_on_Hf": 0.45}}, "Si_O_Si_bridges": 42, "oxygens_on_one_Si": 12, "O_O_bonds": 0}, "structure_from_the_learned_potentials": {"cell_angstrom": [10.5, 10.5, 29.0], "elements": "Si Si Si O O Si O Si O O O O O Si O Si O Si O O O Si O O Si O O O O O Si Si Si O Si Si O Si O O O O Si O Si O O O O O Si Si O O O Si Si O O O Si O O Si O O O O O O O O O O Hf O Hf Hf Hf O O Hf O O O O O O Hf Hf O Hf Hf O O Hf Hf O O Hf Hf Hf O O O Hf O Hf O Hf Hf O O O O O Hf O O Hf O O O O O O O O O O Hf O O O O O Hf O O Hf O O O Hf Sr Sr O O O Al Al Sr Sr O O O Sr O Sr O O", "tags": "01111111100001010101110111110010001100111110011111000000000100001001011121112222112112211221212212122121211122121112112211112121121122212122222111111111111111111", "positions_angstrom": [[6.223, 4.49, 6.549], [6.169, 4.66, 9.502], [9.228, 1.975, 10.763], [4.068, 2.702, 12.337], [8.427, 8.182, 12.24], [1.888, 5.394, 10.488], [1.003, 5.028, 9.176], [10.025, 8.188, 12.565], [0.027, 9.777, 12.874], [4.187, 0.811, 5.898], [7.568, 8.087, 6.0], [6.368, 3.982, 8.077], [7.666, 4.291, 5.801], [4.621, 5.066, 14.315], [9.73, 7.758, 7.481], [3.555, 1.208, 11.915], [4.166, 2.169, 8.092], [2.658, 10.364, 15.624], [9.373, 4.705, 7.735], [8.722, 2.351, 12.225], [1.927, 1.289, 12.115], [0.913, 0.099, 11.748], [4.89, 8.663, 6.353], [10.337, 0.755, 10.726], [7.013, 8.87, 11.94], [5.068, 5.899, 9.446], [7.048, 10.161, 10.912], [4.288, 0.19, 12.84], [3.679, 10.112, 8.192], [10.27, 10.38, 7.209], [7.452, 0.102, 9.371], [9.988, 9.17, 8.222], [6.169, 7.696, 6.809], [6.127, 0.39, 8.374], [6.266, 6.964, 9.736], [4.333, 4.073, 11.534], [9.416, 6.224, 5.452], [9.2, 7.764, 5.946], [9.79, 3.385, 10.141], [3.2, 4.424, 10.463], [4.686, 6.616, 14.784], [1.146, 5.209, 11.86], [1.367, 8.274, 10.215], [8.571, 9.499, 8.9], [10.389, 3.931, 8.748], [6.063, 7.815, 11.086], [8.119, 1.55, 9.634], [7.38, 5.734, 9.94], [2.365, 7.001, 10.226], [10.397, 7.122, 13.664], [9.216, 4.729, 6.105], [3.746, 9.859, 6.572], [6.428, 7.874, 8.432], [5.076, 3.48, 5.943], [2.205, 9.547, 6.031], [0.645, 10.102, 5.875], [0.906, 2.618, 6.206], [0.977, 9.071, 8.843], [0.717, 1.18, 5.404], [5.741, 3.694, 10.723], [3.995, 2.358, 6.472], [5.842, 6.102, 6.511], [2.51, 2.918, 6.08], [4.596, 0.791, 8.855], [4.167, 0.976, 10.388], [0.59, 2.769, 7.826], [10.373, 3.712, 5.529], [1.984, 9.472, 11.154], [10.183, 8.895, 5.18], [6.316, 9.216, 13.296], [2.45, 1.498, 15.261], [4.555, 5.237, 12.629], [9.749, 4.675, 21.997], [6.125, 8.935, 18.081], [4.406, 4.908, 18.541], [1.14, 4.486, 16.672], [1.0, 0.54, 22.29], [6.249, 8.448, 23.387], [2.745, 3.202, 23.39], [6.249, 9.922, 21.998], [9.87, 8.955, 18.247], [9.476, 2.045, 19.704], [6.248, 1.95, 21.805], [2.74, 9.012, 18.271], [4.529, 8.567, 19.923], [4.497, 1.905, 23.762], [0.999, 1.91, 23.763], [4.155, 10.24, 16.355], [2.624, 3.242, 16.246], [9.749, 3.204, 23.39], [2.75, 9.925, 22.004], [8.264, 4.812, 18.529], [6.246, 3.2, 23.389], [2.975, 6.293, 18.0], [0.999, 7.158, 23.763], [9.752, 8.453, 23.392], [4.464, 10.127, 18.413], [2.749, 1.952, 21.804], [9.862, 6.118, 18.13], [4.498, 0.538, 22.289], [4.496, 5.786, 22.283], [8.023, 9.953, 18.236], [6.252, 7.198, 21.8], [4.439, 6.054, 20.211], [7.995, 1.905, 23.761], [1.016, 10.129, 18.492], [6.246, 5.863, 18.284], [3.011, 2.233, 19.763], [8.0, 7.155, 23.756], [0.998, 5.791, 22.287], [6.239, 7.444, 19.668], [0.995, 4.352, 23.816], [4.611, 0.812, 20.145], [7.677, 3.186, 19.608], [2.799, 1.107, 18.193], [4.497, 4.346, 23.811], [6.386, 2.71, 16.335], [9.613, 0.954, 18.036], [9.755, 1.954, 21.806], [2.75, 8.45, 23.39], [4.481, 3.523, 16.972], [10.098, 3.773, 18.982], [1.038, 8.624, 20.024], [1.224, 10.152, 16.453], [7.997, 4.348, 23.812], [8.06, 6.04, 20.182], [9.751, 9.925, 22.003], [7.976, 8.489, 19.746], [3.129, 4.526, 14.802], [6.248, 4.672, 21.998], [2.76, 7.497, 19.679], [0.949, 1.073, 20.082], [4.5, 7.153, 23.756], [2.748, 7.202, 21.803], [9.759, 7.204, 21.804], [1.076, 6.01, 20.034], [7.998, 5.787, 22.285], [7.805, 3.904, 16.824], [2.746, 4.674, 22.001], [7.998, 0.536, 22.29], [4.501, 9.595, 23.814], [7.997, 9.597, 23.815], [1.001, 9.6, 23.82], [9.824, 7.475, 19.668], [3.943, 8.307, 12.784], [1.918, 6.833, 15.638], [6.228, 1.293, 18.04], [4.825, 3.253, 19.698], [7.86, 0.749, 20.138], [0.892, 4.927, 18.463], [6.264, 1.999, 19.824], [6.001, 8.661, 15.618], [9.612, 4.84, 12.642], [8.072, 9.595, 16.337], [0.025, 7.858, 11.018], [2.636, 9.106, 14.594], [6.419, 1.563, 12.963], [2.419, 3.857, 18.774], [9.581, 0.561, 15.415], [7.272, 1.536, 15.111], [5.758, 3.938, 14.636]]}, "structure_after_r2SCAN": {"cell_angstrom": [10.5, 10.5, 29.0], "elements": "Si Si Si O O Si O Si O O O O O Si O Si O Si O O O Si O O Si O O O O O Si Si Si O Si Si O Si O O O O Si O Si O O O O O Si Si O O O Si Si O O O Si O O Si O O O O O O O O O O Hf O Hf Hf Hf O O Hf O O O O O O Hf Hf O Hf Hf O O Hf Hf O O Hf Hf Hf O O O Hf O Hf O Hf Hf O O O O O Hf O O Hf O O O O O O O O O O Hf O O O O O Hf O O Hf O O O Hf Sr Sr O O O Al Al Sr Sr O O O Sr O Sr O O", "tags": "01111111100001010101110111110010001100111110011111000000000100001001011121112222112112211221212212122121211122121112112211112121121122212122222111111111111111111", "positions_angstrom": [[6.223, 4.49, 6.549], [6.156, 4.669, 9.499], [9.227, 1.961, 10.736], [4.052, 2.71, 12.314], [8.408, 8.182, 12.148], [1.89, 5.389, 10.463], [0.993, 5.035, 9.152], [9.996, 8.197, 12.516], [-0.006, 9.782, 12.812], [4.187, 0.811, 5.898], [7.568, 8.087, 6.0], [6.368, 3.982, 8.077], [7.666, 4.291, 5.801], [4.562, 5.089, 14.249], [9.73, 7.758, 7.481], [3.555, 1.212, 11.913], [4.166, 2.169, 8.092], [2.669, 10.45, 15.527], [9.373, 4.705, 7.735], [8.71, 2.323, 12.192], [1.926, 1.279, 12.084], [0.915, 0.095, 11.709], [4.89, 8.663, 6.353], [10.352, 0.761, 10.676], [6.988, 8.885, 11.927], [5.058, 5.906, 9.419], [7.032, 10.174, 10.898], [4.297, 0.198, 12.828], [3.679, 10.112, 8.192], [10.27, 10.38, 7.209], [7.449, 0.105, 9.364], [9.988, 9.17, 8.222], [6.169, 7.696, 6.809], [6.127, 0.39, 8.374], [6.247, 6.971, 9.741], [4.305, 4.071, 11.504], [9.416, 6.224, 5.452], [9.2, 7.764, 5.946], [9.778, 3.387, 10.13], [3.182, 4.395, 10.409], [4.644, 6.645, 14.706], [1.14, 5.217, 11.829], [1.374, 8.257, 10.202], [8.571, 9.499, 8.9], [10.389, 3.931, 8.748], [6.027, 7.831, 11.077], [8.13, 1.55, 9.594], [7.364, 5.741, 9.951], [2.369, 6.988, 10.183], [10.338, 7.126, 13.615], [9.216, 4.729, 6.105], [3.746, 9.859, 6.572], [6.428, 7.874, 8.432], [5.076, 3.48, 5.943], [2.205, 9.547, 6.031], [0.645, 10.102, 5.875], [0.906, 2.618, 6.206], [0.977, 9.071, 8.843], [0.717, 1.18, 5.404], [5.725, 3.697, 10.704], [3.995, 2.358, 6.472], [5.842, 6.102, 6.511], [2.51, 2.918, 6.08], [4.596, 0.791, 8.855], [4.168, 0.975, 10.382], [0.59, 2.769, 7.826], [10.373, 3.712, 5.529], [1.981, 9.452, 11.143], [10.183, 8.895, 5.18], [6.338, 9.227, 13.307], [2.552, 1.568, 15.105], [4.506, 5.266, 12.559], [9.762, 4.916, 21.896], [6.141, 9.155, 18.006], [4.415, 5.172, 18.435], [1.214, 4.523, 16.68], [1.013, 0.781, 22.19], [6.262, 8.69, 23.286], [2.758, 3.443, 23.289], [6.262, 10.164, 21.897], [9.864, 9.142, 18.126], [9.485, 2.263, 19.609], [6.261, 2.191, 21.704], [2.75, 9.409, 18.314], [4.561, 8.825, 19.836], [4.51, 2.147, 23.662], [1.012, 2.152, 23.662], [4.162, 10.282, 16.257], [2.677, 3.209, 16.292], [9.761, 3.445, 23.289], [2.763, 10.166, 21.903], [8.279, 5.042, 18.433], [6.258, 3.442, 23.288], [3.011, 6.612, 17.889], [1.012, 7.4, 23.662], [9.765, 8.694, 23.291], [4.528, 10.383, 18.298], [2.762, 2.194, 21.703], [9.9, 6.314, 18.008], [4.511, 0.78, 22.188], [4.509, 6.028, 22.182], [8.021, 10.16, 18.143], [6.265, 7.44, 21.7], [4.462, 6.312, 20.106], [8.007, 2.147, 23.66], [0.951, 10.343, 18.404], [6.264, 6.131, 18.17], [3.046, 2.503, 19.667], [8.012, 7.397, 23.655], [1.011, 6.033, 22.186], [6.251, 7.677, 19.588], [1.008, 4.594, 23.715], [4.6, 1.066, 20.033], [7.692, 3.405, 19.478], [2.901, 1.607, 17.913], [4.51, 4.588, 23.71], [6.422, 2.928, 16.257], [9.613, 1.157, 17.939], [9.768, 2.196, 21.705], [2.762, 8.692, 23.289], [4.532, 3.768, 16.895], [10.102, 3.996, 18.932], [1.009, 8.854, 19.936], [1.244, 10.362, 16.394], [8.01, 4.589, 23.711], [8.079, 6.27, 20.07], [9.764, 10.166, 21.902], [7.993, 8.722, 19.661], [3.111, 4.526, 14.754], [6.261, 4.914, 21.897], [2.779, 7.779, 19.595], [0.998, 1.32, 19.938], [4.513, 7.395, 23.655], [2.76, 7.443, 21.702], [9.772, 7.446, 21.703], [1.074, 6.257, 19.941], [8.01, 6.028, 22.184], [7.786, 4.181, 16.721], [2.758, 4.916, 21.9], [8.011, 0.778, 22.189], [4.514, 9.837, 23.714], [8.01, 9.838, 23.714], [1.014, 9.842, 23.719], [9.835, 7.678, 19.568], [3.929, 8.334, 12.814], [1.891, 6.755, 15.526], [6.228, 1.497, 17.95], [4.869, 3.506, 19.591], [7.862, 0.984, 20.033], [0.904, 5.122, 18.419], [6.272, 2.248, 19.733], [6.05, 8.572, 15.643], [9.528, 4.9, 12.49], [8.05, 9.745, 16.253], [0.024, 7.838, 10.985], [2.558, 9.162, 14.541], [6.408, 1.588, 13.006], [2.478, 4.204, 18.841], [9.589, 0.661, 15.309], [7.373, 1.753, 15.084], [5.745, 3.995, 14.522]]}, "run_times": ["melt and quench of 2 cells with the learned potential PET-MAD, 64 runs (161 atoms): 2,512 to 5,317 s each on 4 vCPUs (AMD EPYC, Intel Xeon).", "r²SCAN relaxation, 128 runs (161 atoms): 124 to 1,238 s each on 16 vCPUs (AMD EPYC, Intel Xeon).", "HSE06 single point, 4 runs (161 atoms): 548 to 778 s each on 16 vCPUs (AMD EPYC, Intel Xeon)."]}